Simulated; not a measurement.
{"formula": "Y(BH4)3", "space_group": "Fm-3c", "property": "point defect", "of": {"defect": "La on Y's site"}, "method": {"name": "HSE06 supercell at one k-point, with the atoms held where r²SCAN left them after a search in PBEsol, and corrected for its size", "program": "VASP 6.6.1, with our DFT code for the band gap and the permittivities, and pydefect 0.10.1 for the correction"}, "notes": ["VASP then ran HSE06 on four of the defect's structures and on the perfect cell, with the atoms held. Those are the states that were stable in r²SCAN or might become so, with any other spin that lay lowest in PBEsol but that neither of the two could hold, and the hybrid hasn't tested any other charge. The valence-band top is the perfect cell's highest level, moved by r²SCAN's step from its k-point to the true top, and the gap of 5.9 eV is HSE06's by our DFT code.", "Where La has a partly filled d or f shell, its levels are less sure, since its structures and spins come from semilocal functionals, and a hybrid too can misplace such a shell.", "An electron that might trap itself beside it wasn't sought. This La has no valence electron left to give once the defect's charge is 0, so at +2 the further holes are on the host's atoms. Only the nearest neighbours are listed, so longer bonds may be left out.", "The remaining notes are on the crystal's structure and ground state.", "The gap in r²SCAN is typically 20 to 30% too narrow, by our tests."], "caution": "Some of these results are doubtful; see the notes after them.", "structure": {"cell": {"a": 10.993}, "sites": [["Y", "8b", 0, 0, 0], ["B", "24c", 0.25, 0, 0], ["H", "96i", 0, 0.0927, 0.1886]], "relaxed_in": "r²SCAN", "starting_structure": "a calculated one from the Open Quantum Materials Database"}, "values": {"host_band_gap_eV": 5.89, "stable_charges": null, "transition_levels": [{"charges": "+2/0", "above_valence_band_eV": null, "below_conduction_band_eV": null}]}, "ground_state": {"method": "r²SCAN", "program": "our DFT code", "energy_above_hull_meV_per_atom": 0, "magnetic_order": "none"}, "notes_on_the_results": {"notes": ["Charges from +2 to −2 were calculated, in a supercell of 128 atoms whose images lie 11.0 Å apart. There, at one mean-value k-point, away from Γ, VASP relaxed 17 defect structures with PBEsol, and then, with r²SCAN, the best at each charge that the defect held. A relaxation stops, often at its first step in the second functional, once it is predicted to gain under 4 meV more in the first or 8 meV in the second, and that gain is counted. One that runs out of steps may have up to 50 meV left. The size correction (after Kumagai and Oba) uses a static permittivity of 5.0.", "The study in r²SCAN has these doubts. At a charge of +2, but for the move of the valence-band top to HSE06's, holes are bound hardly more deeply than in the perfect crystal, if at all, and may lie on the host. So that charge isn't counted. Whether a charge more positive than 0 is stable isn't known, since that turns on an energy that this method can't give. The hybrid ran only on its structures, so a level beside a charge of +2 isn't settled here either.", "As the Fermi level rises through the gap, the defect's charge seems to go from +2 to 0. (+2/0) isn't settled, and came out 1.43 eV above the valence-band top and 4.46 eV below the conduction-band bottom. It takes more than one electron at once (negative U), and there the charge +1 lies 0.78 eV higher. No negative state was found to be stable in the gap.", "Counting from the valence-band top, the study from r²SCAN's energies, in the same gap, has (+2/0) at 1.37 eV. Not all of that study's levels are settled.", "At a charge of 0, it has 12 H at 2.40 Å and 6 B at 2.83 Å, where Y had 12 H at 2.31 Å and 6 B at 2.75 Å. At a charge of +2, it has 10 H at 2.34 to 2.42 Å and 5 B at 2.77 to 2.82 Å, where Y had 12 H at 2.31 Å and 6 B at 2.75 Å (of which 1 B is now 4.18 Å away and 2 H are now 3.77 to 4.04 Å away), and one H atom has moved 3.9 Å off its site.", "HSE06 often makes so wide a gap too narrow, by a few tenths of an eV or, in the widest, by over 2 eV, so levels may lie further from one edge or both than is given, and one just inside the true gap may be missed."], "on_the_method": {"known_error": "This sort of defect wasn't checked systematically, but donors' levels deeper than 0.1 eV were 0.3 eV from measured ones on average, and anion vacancies' 0.5 eV."}}, "run_times": {"this_property": ["Our DFT code, r²SCAN single point (32 atoms, 3×3×3 k-mesh): 4 s on 4 vCPUs (AMD EPYC).", "Our DFT code, HSE06 single point (32 atoms, 16 k-points): 14 s on 16 vCPUs (Intel Xeon).", "Our DFT code, r²SCAN single point with band energies (32 atoms, 4×4×4 k-mesh, bands at 4 k-points): 4 s on 4 vCPUs (AMD EPYC).", "Our DFT code, r²SCAN DFPT Γ-point phonons, permittivity and Born charges with their ground state (32 atoms, 3×3×3 k-mesh, further k-points of its own for the field's response): 15 s on 16 vCPUs (AMD EPYC).", "pydefect, finite-size charge corrections, 24 runs: 2 to 7 s each on 4 vCPUs (AMD EPYC), summing to 68 s.", "Its runs, timed or not, include those on the perfect crystal, and the semilocal search for the defect's structures."]}}